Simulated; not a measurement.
{"formula": "VAuAl", "space_group": "P4/nmm", "property": "surface energy and work function", "of": {"face": "(0 0 1)", "termination": "Au, with Al at 1.36 Å beneath it as cut"}, "method": {"name": "r²SCAN on a slab", "program": "dft", "known_error": "In our r²SCAN tests on four faces of Fe and Ni, work functions were 0.25 to 1.0 eV too low, and Fe's mean surface energy matched measurement; other magnets' are untested."}, "notes": ["The slab was started in the crystal's magnetic order, and no other was tried at the face.", "The surface stress is rough: in our test on one face of a metal, it went from 0.8 to 1.9 N/m with the mesh and the thickness.", "The moments are sizes, for each element's outermost atoms, however deep those lie. Each is within a sphere whose radius is about 0.4 of its atom's shortest bond, so a change in that bond at the face changes the value by that alone.", "The cut breaks 39.0 Au–Au (3.03 Å) bonds per nm², for the two new faces together.", "The slab is bare and stoichiometric. A learned potential (PET-OMat) chose its cut and starting positions, from which r²SCAN relaxed it. A reconstruction may have been missed, and no other thickness was tried.", "The values leave out spin–orbit coupling."], "caution": "The crystal's structure or ground state is in some doubt; see the notes after the results.", "values": {"surface_energy_J_per_m2": 1.16, "work_function_eV": 4.59, "tensile_surface_stress_averaged_over_directions_N_per_m": 0.0, "outer_atoms_move_out_from_slab_middle_A": {"Au": -0.05}, "moment_within_spheres_of_topmost_atoms_μB": {"V": 1.22}, "their_moment_within_spheres_in_the_crystal_μB": {"V": 1.12}}, "structure": {"origin_choice": 2, "cell": {"a": 3.202, "c": 8.977}, "sites": [["V", "2c", 0.25, 0.25, 0.0625], ["Au", "2c", 0.25, 0.25, 0.3878], ["Al", "2c", 0.25, 0.25, 0.7635]], "relaxed_in": "r²SCAN", "starting_structure": "a calculated one from the Alexandria database", "slab": {"atoms": 12, "thickness_A": 18.0, "surface_cell": {"a": 3.2, "b": 3.2, "gamma": 90.0}}}, "ground_state": {"method": "r²SCAN", "program": "dft", "energy_above_hull_meV_per_atom": 67, "magnetic_order": "antiferromagnetic"}, "notes_on_the_results": {"notes": ["The remaining notes are on the crystal's structure and ground state.", "The crystal lies 67 meV per atom above another structure of this formula, one from our own calculations in space group P6_3/mmc.", "Only some starts reach its moments, and DFT often gives such a metal moments that the real one lacks, so this one's may not be real."]}, "run_times": {"this_property": ["The learned potential PET-OMat, first guess at the structure, which DFT may not use (6 atoms): 11 s on 4 vCPUs (AMD EPYC).", "The learned potential PET-OMat, screening and relaxations of candidate slabs, 3 runs (at most 96 atoms): from 27 s (1 face) to 1.9 min (14 faces) on 16 vCPUs (Intel Xeon), summing to 2.9 min.", "r²SCAN relaxation in a fixed cell, 5 runs (spin-polarised, cell with vacuum): from 19 s (12 atoms, 144 k-points, 4 steps) to 2.7 min (48 atoms, 36 k-points, 7 steps) on 16 vCPUs (AMD EPYC), summing to 6.7 min.", "r²SCAN single point, 9 runs (spin-polarised): from 16 s (12 atoms, 289 k-points, cell with vacuum) to 2.8 min (48 atoms, 68 k-points, cell with vacuum) on 16 vCPUs (AMD EPYC), summing to 9.4 min.", "Together these used 5.1 vCPU-hours.", "These runs were for 5 cuts of its faces together."]}}